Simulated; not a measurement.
{"formula": "LaMnN3", "space_group": "C2/m", "property": "magnetocrystalline anisotropy and orbital moments", "method": {"name": "r²SCAN with spin–orbit coupling, in the projected form, by second variation", "program": "dft", "known_error": "On insulators with first-row d³ or high-spin d⁵ ions in our tests, it missed the measured anisotropy by up to 0.35 meV per magnetic atom. On eight of those in the DFT code, second variation missed by up to 0.13 meV, which was half of that crystal's measured value, and gave the wrong sign for one with a tiny anisotropy. r²SCAN has no unique form for spins that can tilt. On 60 random magnets with small cells, in the DFT code but with older PAW data and coarser k-meshes, the spin–orbit part in its multicollinear form, which we trust less, differed from the projected form's by a median of 21%, and had the other sign for 6. In the projected form, second variation came within 10% of self-consistent runs for 56 of the 58 of those that had both."}, "notes": ["The anisotropy is for 0 K, and includes the dipolar energy. We haven't tested the orbital moments against measurements.", "An element's sites are numbered as they come in the structure.", "The remaining notes are on the crystal's structure and ground state.", "r²SCAN can choose the wrong magnetic order, or give one to a crystal that really has none."], "caution": "Some of these results are doubtful; see the notes after them.", "structure": {"cell": {"a": 11.066, "b": 4.191, "c": 7.062, "beta": 120.02}, "sites": [["La", "4i", 0.2257, 0, 0.2573], ["Mn", "4i", 0.0419, 0, 0.6941], ["N", "4i", 0.1511, 0, 0.5449], ["N", "8j", 0.0845, 0.3508, 0.8814]], "relaxed_in": "r²SCAN", "starting_structure": "a calculated one from the Materials Project"}, "values": {"anisotropy_constant_MJ_per_m3": 0.11, "anisotropy_energy_meV_per_magnetic_atom": 0.049, "easy_axis": "[0.43 0 1]", "hard_axis": "[1 0 −0.41]", "direction_is_clear_of_the_known_error": false, "orbital_moments_μB": {"spins along [0.43 0 1]": {"La": 0.003}, "spins along b": {"La": -0.002}}}, "ground_state": {"method": "r²SCAN", "program": "dft", "energy_above_hull_meV_per_atom": 84, "magnetic_order": "antiferromagnetic"}, "notes_on_the_results": {"notes": ["In the calculated order, spins are opposed in all of the Mn–Mn pairs at 2.42 Å. The real crystal's pattern can be another.", "Spin–orbit coupling is added to the collinear state by second variation. In r²SCAN the spin moments within atomic spheres are Mn ±2.65, N2 ±0.15 μB. Without spin–orbit coupling, and on a rough k-mesh, the gap is about 1.2 eV.", "The easiest direction comes out as [0.43 0 1]. Spins along b cost 0.049 meV per magnetic atom more, and along [1 0 −0.41], the hardest, 0.078. The barrier between the first two is K = 0.111 MJ/m³, to within about 0.024 from the k-points and their smearing. K is less than semilocal functionals usually miss by in an insulator, so which direction is easier isn't settled.", "In meV per magnetic atom, the energy along b less that along [0.43 0 1] is made of +0.085 from spin–orbit coupling in second variation and −0.036 from the dipolar fields between the atoms (without a sample's shape). Half the change in each element's spin–orbit energy is La +0.017, Mn +0.073, N −0.005. That splits what two elements cause together equally between them, and would add up to the first part if second order were exact.", "Orbital moments are means over a site's atoms, projected on orthogonalised (Löwdin) atomic orbitals, in second variation, and positive where parallel to the atom's spin.", "The dipolar part is summed over the spin density of the run without spin–orbit coupling. It leaves out each atom's field on itself, taking an atom to be all the points that lie nearest to it. With touching spheres as the atoms, it would be −0.031 meV per magnetic atom, in place of −0.036.", "In its projected form, r²SCAN sees the spin density only along the direction that is being tested, so a tilt of the spins away from that direction has no exchange field.", "The finest k-mesh has 576 points, with a smearing of 0.05 eV. The directions are compared by their free energies at that smearing. The PAW data and the cutoff, of 561 eV, are the defaults of the DFT code.", "The remaining notes are on the crystal's structure and ground state.", "Without a U, the gap in r²SCAN of a compound with moments on an open d shell can be several times too narrow."]}, "run_times": {"this_property": ["r²SCAN single point (10 atoms, 72 k-points, spin-polarised): 28 s on 4 vCPUs (Intel Xeon).", "NumPy and SciPy, dipolar sum over the spin density: 12 s on 4 vCPUs (Intel Xeon).", "r²SCAN single point with force-theorem magnetic anisotropy, continued from the converged state (10 atoms, 72 k-points, 576-point k-mesh for the non-self-consistent bands, spin-polarised): 3.4 min on 4 vCPUs (Intel Xeon).", "Together these used 16 vCPU-minutes."]}}